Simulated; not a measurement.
{"formula": "MnCr2NbO8", "space_group": "Cmmm", "property": "band gap", "method": {"name": "HSE06, without phonons or spin–orbit coupling", "program": "dft", "known_error": "In our tests on 44 magnetic insulators of 3d metals, HSE06 missed the measured gap, mostly an edge of absorption, by 0.7 eV on average, and was usually too wide."}, "notes": ["Whether the gap is direct is judged in the zone of the magnetic cell, which is twice as large as the crystal's primitive cell and folds its bands.", "HSE06 can hold up moments and open a false gap in a compound that is really a metal, as many with one d electron or a mixed valence are.", "The remaining notes are on the crystal's structure and ground state.", "r²SCAN+U can choose the wrong magnetic order, or give one to a crystal that really has none."], "caution": "The crystal's structure or ground state is in some doubt; see the notes after the results.", "values": {"band_gap_eV": 0.96, "gap_type": "direct", "least_direct_gap_eV": 0.96, "sizes_of_the_largest_moments_within_atomic_spheres_μB": {"Mn": 2.57, "Cr": 2.15, "O": 0.37}}, "structure": {"cell": {"a": 6.383, "b": 6.437, "c": 5.92}, "sites": [["Mn", "2a", 0, 0, 0], ["Cr", "4l", 0, 0.5, 0.2429], ["Nb", "2d", 0, 0, 0.5], ["O", "4g", 0.3017, 0, 0], ["O", "4h", 0.309, 0, 0.5], ["O", "8n", 0, 0.1954, 0.2427]], "relaxed_in": "r²SCAN+U (U = 1.7 eV on Mn and 1 eV on Cr)", "starting_structure": "a calculated one from the Alexandria database"}, "ground_state": {"method": "r²SCAN+U", "program": "dft", "energy_above_hull_meV_per_atom": 37, "band_gap_eV": 0.2, "magnetic_order": "antiferromagnetic"}, "notes_on_the_results": {"notes": ["The remaining notes are on the crystal's structure and ground state.", "In its magnetic order, a distortion strains the crystal by up to 0.2% and shifts atoms by up to 0.04 Å, which is averaged out in the structure that is given."]}, "run_times": {"this_property": ["HSE06 single point with band energies, 3 runs (24 atoms, 30 k-points, spin-polarised): from 49 s to 56 s (both of those: bands at 7 k-points) on 16 vCPUs (AMD EPYC), summing to 2.6 min.", "PBEsol+U single point, 6 runs (24 atoms, 18 k-points, spin-polarised): 11 to 23 s each on 4 vCPUs (Intel Xeon), summing to 1.7 min.", "PBEsol+U search for the lowest filling of the orbitals (24 atoms, 18 k-points, spin-polarised, light settings): 1.9 min on 4 vCPUs (Intel Xeon).", "Together these used 56 vCPU-minutes."]}}